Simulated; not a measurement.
{"formula": "C6H12N5NaO5", "space_group": "P-1", "property": "orbital make-up of the electronic states", "method": {"name": "r²SCAN+rVV10, with Löwdin's projections of the states", "program": "our DFT code", "known_error": "In our tests on 61 crystals, our DFT code and VASP agreed within 0.05 eV on a centre and 1 point on a share nine times in ten, but another choice of orbitals often changes a share by 10 to 60% of itself, and typically moves a centre by 0.1 eV, or by 0.3 for an early metal's d and 0.7 for a metal's p."}, "notes": ["Our DFT code projects the states on free atoms' orbitals, made orthogonal by Löwdin's method, and our own script averages over energy, so counts and shares are approximate.", "A shell's centre is the mean energy of the middle 80% of its filled states, over all its element's atoms, and its marks are the means around their 10% and 90% points. Its count includes its share of the bonds, so a formally empty shell has one too.", "Energies are from the valence-band top, and states are counted down to −12 eV. A shell may have gaps between its marks, so its centre is a mean and needn't be a level. Weight in a distant band can pull a mark far out, and the centre too.", "The shares of the highest filled and the lowest empty state are means over any states that are degenerate with them. Those within 0.3 eV can differ, since a flatter band nearby can outweigh that state.", "The rest of the states lies in shells that aren't named, such as most elements' outer s, or in no orbital, as between the atoms. Most metals' empty p shells aren't projected on, so their neighbours' counts and shares take in part of that weight.", "The remaining notes are on the crystal's structure and ground state.", "In a crystal of molecules, the gap in r²SCAN+rVV10 was typically 35 to 45% narrower than by G₀W₀ in our tests."], "caution": "Some of these results are doubtful; see the notes after them.", "values": {"filled_shells": {"C 2p": {"electrons_per_atom": 2.8, "centre_eV": -5.41, "lower_mark_eV": -10.6, "upper_mark_eV": -1.3}, "O 2p": {"electrons_per_atom": 5.0, "centre_eV": -3.7, "lower_mark_eV": -7.6, "upper_mark_eV": -1.3}, "N 2p": {"electrons_per_atom": 3.2, "centre_eV": -4.34, "lower_mark_eV": -10.1, "upper_mark_eV": -1.2}, "H 1s": {"electrons_per_atom": 0.5, "centre_eV": -6.65, "lower_mark_eV": -9.1, "upper_mark_eV": -4.1}}, "shares_within_0.3_eV_of_the_valence_band_top_percent": {"O 2p": 39, "C 2p": 32, "N 2p": 27, "the rest": 1}, "shares_within_0.3_eV_of_the_conduction_band_bottom_percent": {"C 2p": 53, "N 2p": 35, "O 2p": 8, "H 1s": 1, "the rest": 4}, "shares_of_the_highest_filled_state_percent": {"O 2p": 41, "C 2p": 32, "N 2p": 26, "the rest": 1}, "shares_of_the_lowest_empty_state_percent": {"C 2p": 51, "N 2p": 36, "O 2p": 8, "H 1s": 1, "the rest": 5}}, "structure": {"cell": {"a": 6.812, "b": 7.227, "c": 12.032, "alpha": 79.56, "beta": 83.66, "gamma": 65.34}, "sites": [["Na", "2i", 0.0545, 0.1639, 0.0587], ["C", "2i", 0.136, 0.7056, 0.6292], ["C", "2i", 0.2499, 0.7546, 0.5356], ["C", "2i", 0.4115, 0.2237, 0.5535], ["C", "2i", 0.4362, 0.5982, 0.7411], ["C", "2i", 0.4446, 0.3551, 0.3505], ["C", "2i", 0.464, 0.7259, 0.5436], ["O", "2i", 0.119, 0.58, 0.819], ["O", "2i", 0.1251, 0.6317, 0.1124], ["O", "2i", 0.1655, 0.9117, 0.2191], ["O", "2i", 0.2509, 0.9202, 0.9343], ["O", "2i", 0.3264, 0.3062, 0.0035], ["N", "2i", 0.1581, 0.1746, 0.6534], ["N", "2i", 0.2132, 0.2311, 0.5477], ["N", "2i", 0.2291, 0.628, 0.7305], ["N", "2i", 0.3155, 0.1346, 0.7209], ["N", "2i", 0.478, 0.1636, 0.6603], ["H", "2i", -0.0292, 0.7249, 0.6266], ["H", "2i", 0.0304, 0.5803, 0.1628], ["H", "2i", 0.0567, 0.8898, 0.2749], ["H", "2i", 0.1549, 0.7263, 0.1506], ["H", "2i", 0.1681, 0.8155, 0.4566], ["H", "2i", 0.2813, -0.0008, 0.8643], ["H", "2i", 0.2934, 0.882, 0.2624], ["H", "2i", 0.2757, 0.4213, 0.0472], ["H", "2i", 0.2792, 0.3776, 0.9276], ["H", "2i", 0.2783, 0.385, 0.3392], ["H", "2i", 0.3941, 0.8362, 0.965], ["H", "2i", 0.4977, 0.5352, 0.8248]], "relaxed_in": "r²SCAN+rVV10", "starting_structure": "a measured one from the Crystallography Open Database"}, "ground_state": {"method": "r²SCAN+rVV10", "program": "our DFT code", "energy_above_hull_meV_per_atom": 233, "magnetic_order": "none"}, "notes_on_the_results": {"notes": ["What a shell has below the lowest energy that is counted, as in the 2s bands of N, O and F, is left out, so its count can be short. That limit may run through a band here, so the marks and centres of C 2p and N 2p may depend on it.", "The remaining notes are on the crystal's structure and ground state.", "Its volume ends 7% smaller than in the measured structure from which it began. The calculation leaves out thermal and zero-point expansion."]}, "run_times": {"this_property": ["Our DFT code, r²SCAN+rVV10 single point with density of states (58 atoms, 48 k-points, 405-point k-mesh for the density of states): 2.8 min on 16 vCPUs (Intel Xeon)."]}}